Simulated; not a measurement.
{"formula": "CuInF5", "space_group": "C2/c", "property": "band gap and magnetic moments under pressure", "method": {"name": "r²SCAN, from cells of slightly less and more volume with the shape and atoms relaxed, at 0 K", "program": "dft", "known_error": "In our tests of r²SCAN on nine mostly stiff crystals without moments, the gap's dE/d ln V was on average 1.0 eV from the measured one and its dE/dP 7 meV per GPa, though a soft crystal's error per GPa can be many times that, and those tests say nothing of a magnet's slopes."}, "notes": ["The remaining notes are on the crystal's structure and ground state.", "r²SCAN can choose the wrong magnetic order, or give one to a crystal that really has none."], "caution": "Some of these results are doubtful; see the notes after them.", "values": {"gap_slope_with_pressure_meV_per_GPa": -11.3, "gap_slope_with_log_volume_eV": 0.84, "least_direct_gap_slope_with_log_volume_eV": 0.76, "log_moment_slope_with_log_volume": 0.03, "hydrostatic_bulk_modulus_GPa": 74.7}, "structure": {"cell": {"a": 8.337, "b": 6.993, "c": 6.89, "beta": 111.5}, "sites": [["Cu", "4a", 0, 0, 0], ["In", "4e", 0, 0.4427, 0.25], ["F", "4e", 0, 0.1229, 0.25], ["F", "8f", 0.0209, 0.3291, 0.9631], ["F", "8f", 0.2352, 0.0571, 0.6347]], "relaxed_in": "r²SCAN", "starting_structure": "a calculated one from the Alexandria database"}, "ground_state": {"method": "r²SCAN", "program": "dft", "energy_above_hull_meV_per_atom": 33, "band_gap_eV": 1.55, "magnetic_order": "antiferromagnetic"}, "notes_on_the_results": {"notes": ["With 2% less and more volume (steps of 0.02 in ln V), and the shape and atoms relaxed, in the same magnetic order, the pressure changes by +1.49 and −1.49 GPa, which is a bulk modulus of 74.7 GPa. Each 1% of volume changes a by 0.46%, b by 0.56% and c by 0.13%, and the angles too.", "The r²SCAN gap changes by −14 meV when squeezed and by +20 meV when stretched, so dE/d ln V is 0.84 eV and dE/dP is −11.3 meV per GPa.", "The least direct gap changes by −13 meV when squeezed and by +18 meV when stretched, so its dE/d ln V is 0.76 eV and its dE/dP is −10.2 meV per GPa.", "The integral of the spin density's size, which is 0.14 μB per atom, changes by −0.05% when squeezed and by +0.07% when stretched, so d ln m/d ln V is 0.03.", "A slope of under 1 eV in the volume is within the method's error, so even its sign is unsure.", "The remaining notes are on the crystal's structure and ground state.", "Without a U, the gap in r²SCAN of a compound with moments on an open d shell can be several times too narrow."]}, "run_times": {"this_property": ["r²SCAN relaxation in a fixed cell, 9 runs (28 atoms, 120 k-points, spin-polarised): from 27 s (2 steps) to 52 s (5 steps) on 16 vCPUs (AMD EPYC), summing to 6.2 min.", "r²SCAN single point with band energies, 3 runs (28 atoms, 120 k-points, spin-polarised): from 24 s (bands at 40 k-points) to 32 s (bands at 51 k-points) on 16 vCPUs (AMD EPYC), summing to 85 s.", "Together these used 2.0 vCPU-hours."]}}